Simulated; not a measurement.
{"formula": "Sr4RhO6", "space_group": "R-3c", "property": "surface energy and band edges", "of": {"face": "(1 0 -1 1)", "terminations": ["O, with 2 Sr at 0.25 Å beneath it as cut", "Sr, with 2 O at 0.36 Å beneath it as cut"]}, "method": {"name": "r²SCAN on a slab, with HSE06 for the band edges that are marked so", "program": "dft", "known_error": "Magnets with a gap are untested, and on ten faces of other crystals ionisation energies were on average 0.8 eV too low in r²SCAN and 0.4 eV off in HSE06, and up to 1.7 and 1.1 too low."}, "notes": ["The slab was started in the crystal's magnetic order, and no other was tried at the face.", "The band edges given are the crystal's own.", "The surface stress is rough: in our test on one face of a metal, it went from 0.8 to 1.9 N/m with the mesh and the thickness.", "The moments are sizes, for each element's outermost atoms, however deep those lie. Each is within a sphere whose radius is about 0.4 of its atom's shortest bond, so a change in that bond at the face changes the value by that alone.", "The cut breaks 25.6 Sr–O (2.45 to 2.78 Å) and 2.1 Rh–O (2.08 Å) bonds per nm², for the two new faces together.", "The slab's two sides differ, so its energy and stress are their means, and any pair of numbers is in the order of the terminations.", "The slab's atoms weren't shaken in DFT, so any distortion that orders the orbitals at the face may have been missed. In our tests with a U on six faces whose ions have a choice of orbitals, shaking lowered two surface energies, by 12 and 23%.", "The slab is bare and stoichiometric. A learned potential (PET-OMat) chose its cut and starting positions, from which r²SCAN relaxed it, with its middle held. A reconstruction may have been missed.", "The remaining notes are on the crystal's structure and ground state.", "r²SCAN can choose the wrong magnetic order, or give one to a crystal that really has none."], "caution": "Some of these results are doubtful; see the notes after them.", "values": {"mean_surface_energy_J_per_m2": 1.16, "ionisation_energy_eV": [2.6, 3.19], "electron_affinity_eV": [2.5, 3.08], "ionisation_energy_hse06_eV": [3.36, 4.72], "electron_affinity_hse06_eV": [1.89, 3.25], "work_function_eV": [2.56, 3.15], "mean_tensile_surface_stress_averaged_over_directions_N_per_m": 0.4, "outer_atoms_move_out_from_slab_middle_A": [{"O": -0.13}, {"Sr": -0.29}], "moment_within_spheres_of_topmost_atoms_μB": [{"Rh": 0.51}, {"Rh": 0.56}], "their_moment_within_spheres_in_the_crystal_μB": [{"Rh": 0.52}, {"Rh": 0.52}]}, "structure": {"cell": {"a": 9.725, "c": 11.852}, "sites": [["Sr", "6a", 0, 0, 0.25], ["Sr", "18e", 0.3677, 0, 0.25], ["Rh", "6b", 0, 0, 0], ["O", "36f", 0.0267, 0.1842, 0.4009]], "relaxed_in": "r²SCAN", "starting_structure": "a calculated one from the Materials Project", "slab": {"atoms": 66, "thickness_A": 20.7, "surface_cell": {"a": 6.84, "b": 6.84, "gamma": 89.9}}}, "ground_state": {"method": "r²SCAN", "program": "dft", "energy_above_hull_meV_per_atom": 0, "magnetic_order": "ferromagnetic", "kind_of_order_is_decided_in_this_method": false}, "notes_on_the_results": {"notes": ["The slab has next to no gap. That may be because its faces have states of their own or charge passes between them, but also because its d or f electrons have filled other orbitals than in the crystal, so all its values are doubtful.", "HSE06 was run on a mesh that is coarse for a slab with no gap, so its band edges are less sure.", "HSE06 changes the step in potential across the face by 0.6 eV, far more than usual, so its band edges are less sure.", "The remaining notes are on the crystal's structure and ground state.", "The magnetic order is undecided, since the lowest states are too close to rank with confidence.", "A distortion to a lower symmetry strains the crystal by up to 0.8% and shifts atoms by up to 0.04 Å, which is averaged out in the structure that is given.", "Without a U, the gap in r²SCAN of a compound with moments on an open d shell can be several times too narrow.", "The ground state leaves out spin–orbit coupling, which is strong on Rh, and can change or remove the moments, and with them the order and any gap."]}, "run_times": {"this_property": ["The learned potential PET-OMat, first guess at the structure, which DFT may not use (22 atoms): 17 s on 4 vCPUs (Intel Xeon).", "The learned potential PET-OMat, screening and relaxations of candidate slabs, 4 runs: from 55 s (at most 96 atoms, 1 face) to 4.3 min (at most 96 atoms, 10 faces) on 16 vCPUs (AMD EPYC), summing to 9.5 min.", "r²SCAN relaxation in a fixed cell, 11 runs (spin-polarised, cell with vacuum): from 2.4 min (44 atoms, 16 k-points, 6 steps) to 17 min (110 atoms, 16 k-points, 7 steps) on 16 vCPUs (AMD EPYC), summing to 72 min.", "r²SCAN single point, 23 runs (spin-polarised): from 20 s (22 atoms, 5×5×5 k-mesh) to 25 min (110 atoms, 36 k-points, cell with vacuum) on 16 vCPUs (AMD EPYC), summing to 2.4 h.", "r²SCAN single point with band energies, 5 runs (spin-polarised): from 11 s (22 atoms, 54 k-points, bands at 1 k-point) to 23 min (110 atoms, 36 k-points, bands at 14 k-points, cell with vacuum) on 16 vCPUs (AMD EPYC), summing to 58 min.", "r²SCAN single point with band energies (22 atoms, 3×3×3 k-mesh, bands at 1 k-point, spin-polarised): 19 s on 4 vCPUs (AMD EPYC).", "HSE06 single point with band energies (22 atoms, 3×3×3 k-mesh, bands at 3 k-points, spin-polarised): 83 s on 16 vCPUs (AMD EPYC).", "HSE06 single point, 4 runs (spin-polarised, cell with vacuum): from 7.0 min (44 atoms, 9 k-points) to 14 min (66 atoms, 9 k-points) on 16 vCPUs (AMD EPYC), summing to 43 min.", "Together these used 88 vCPU-hours.", "These runs were for 4 cuts of its faces together."]}}